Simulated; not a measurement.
{"formula": "C18H8O6Re2", "space_group": "P2_1/c", "property": "point defect", "of": {"defect": "C vacancy", "site": ["C", "4e", 0.1194, 0.0706, 0.121]}, "method": {"name": "r²SCAN+rVV10 supercell at one k-point, searched from several starting structures in PBEsol, corrected for its size, and set against HSE06's band edges", "program": "VASP 6.6.1, with our DFT code for the band edges and the permittivity, and pydefect 0.10.1 for the correction"}, "notes": ["Only the nearest neighbours are listed, so longer bonds may be left out.", "The remaining notes are on the crystal's structure and ground state.", "In a crystal of molecules, the gap in r²SCAN+rVV10 was typically 35 to 45% narrower than by G₀W₀ in our tests."], "caution": "Some of these results are doubtful; see the notes after them.", "structure": {"cell": {"a": 6.197, "b": 11.577, "c": 11.703, "beta": 97.57}, "sites": [["Re", "4e", 0.242, 0.2147, 0.0856], ["H", "4e", 0.0899, 0.1588, 0.3626], ["H", "4e", 0.1255, 0.682, 0.798], ["H", "4e", 0.2235, 0.7422, 0.0226], ["H", "4e", 0.2503, 0.0635, 0.7243], ["C", "4e", 0.0297, 0.6634, 0.8663], ["C", "4e", 0.082, 0.6948, 0.985], ["C", "4e", 0.083, 0.151, 0.4541], ["C", "4e", 0.1194, 0.0706, 0.121], ["C", "4e", 0.1679, 0.1005, 0.6459], ["C", "4e", 0.2394, 0.0901, 0.5344], ["C", "4e", 0.392, 0.1392, 0.9751], ["C", "4e", 0.4223, 0.0283, 0.5096], ["C", "4e", 0.4837, 0.1858, 0.2004], ["O", "4e", 0.0368, 0.5151, 0.6415], ["O", "4e", 0.368, 0.6703, 0.23], ["O", "4e", 0.4808, 0.0976, 0.9043]], "relaxed_in": "r²SCAN+rVV10", "starting_structure": "a measured one from the Crystallography Open Database"}, "values": {"stable_charges": null, "transition_levels": null, "formation_energy_with_fermi_level_at_valence_band_top_eV": null, "formation_energy_with_fermi_level_in_mid_gap_eV": null}, "ground_state": {"method": "r²SCAN+rVV10", "program": "our DFT code", "energy_above_hull_meV_per_atom": 321, "magnetic_order": "none"}, "notes_on_the_results": {"notes": ["Charges from +2 to −2 were calculated, in a supercell of 136 atoms whose images lie 12.4 Å apart. There, at one mean-value k-point, away from Γ, VASP relaxed eleven defect structures with PBEsol, and then, with r²SCAN+rVV10, the best at each charge that the defect held. A relaxation stops, often at its first step in the second functional, once it is predicted to gain under 4 meV more in the first or 8 meV in the second, and that gain is counted. One that runs out of steps may have up to 50 meV left. The size correction (after Kumagai and Oba) uses a static permittivity of 3.4 to 4.2 by axis. Of three sites it is on the one that is lowest at a charge of 0, by 0.33 and 0.41 eV in PBEsol. Its other charges were started only there, and on another site its levels may differ. Of the nine sites that C has, only three were calculated.", "The band edges are HSE06's, by our DFT code, 3.7 eV apart. Aligned by the mean electrostatic potential, HSE06's valence-band top lies 0.30 eV below r²SCAN+rVV10's, and its conduction-band bottom 0.38 eV above r²SCAN+rVV10's, whose gap is 3.05 eV with the supercell's settings. These values leave out spin–orbit coupling, which hardly changes the ground state's gap. Unless it is said below, a deep level stays put while those edges move, so its depth changes by that edge's shift.", "The defect's levels aren't settled, since at a charge of −2 the whole cell rearranged. Started from the same rearrangement, the perfect supercell gains nothing that matters in PBEsol, so the rearrangement is the defect's own, and reaches too far for this cell.", "The study goes on without counting those runs of the defect, so none of the numbers below is settled. That leaves no calculated state at a charge of −2, though one there may be stable. It may lie far lower, so any formation energy below may be far too high, and any charge beyond those that were calculated is a guess. As the Fermi level rises through the gap, the defect's charge goes from +1 to 0, then −1. (+1/0) lies 0.27 eV above the valence-band top and 3.46 eV below the conduction-band bottom. (0/−1) lies 2.42 eV above the valence-band top and 1.31 eV below the conduction-band bottom.", "At a charge of 0, one O atom nearby moves 1.2 Å, into the empty site, and then has 1 Re at 1.79 Å. At a charge of −1, with one unpaired electron and 75% of the atoms' spin on one O and one Re, one O atom nearby moves 1.3 Å, into the empty site, and then has 1 Re at 1.87 Å and 1 H at 2.24 Å. At a charge of +1, with one unpaired electron and 70% of the atoms' spin on one O and one Re, one O atom nearby moves 1.2 Å, into the empty site, and then has 1 Re at 1.74 Å.", "Formation energy, not settled: 1.91 eV with the Fermi level in mid-gap (1.64 eV at the valence-band top and 0.61 eV at the conduction-band bottom), with a chemical potential, counted from the element at 0 K, of 0.00 eV for C, in equilibrium with elemental C, solid Re₂C from the Materials Project, solid H₂O from the Materials Project and solid ReO₂ from the Materials Project. By these energies the crystal can't form from H₂ and O₂ at 1000 K and 1 bar (−0.71 eV for H and −1.10 eV for O), so, of the growths that its competing phases allow, the one that needs the least of those gases is taken, whether or not it is the best. These energies put the crystal 321 meV per atom above its competing phases of other formulas, so it is taken as level with them, which narrows the chemical potentials' range or fixes them.", "At a charge of −1 the defect can capture a hole from the valence-band top, which frees 2.42 eV. Its luminescence isn't settled, since its levels aren't, so these numbers are only for information. The atoms then move, by 6.4 amu^½ Å in mass-weighted distance, and give 0.47 eV to phonons, so the emission peaks at 1.95 eV. Of that relaxation, 0.08 eV is the correction for the cell's size, mostly for the ions' polarisation beyond it. The motion and its forces are only those within the cell. By the forces that set off that motion, the phonons' mean energy is 113 meV, and so the Huang–Rhys factor is 4.2. That makes the band 0.54 eV wide at half its height in the cold, and 0.55 eV at 300 K. The two states' parabolas cross 2.0 eV up, which is the classical barrier to capture without light. Any error in HSE06's gap passes into these energies.", "These further numbers aren't settled. A state at a charge of −2 isn't counted, since the whole cell rearranged. If it is counted, then by r²SCAN+rVV10's own states, at +2, +1, 0, −1 and −2, the uncounted state at a charge of −2 misses being stable by 0.35 eV."], "on_the_method": {"known_error": "This sort of defect wasn't checked systematically, but donors' levels deeper than 0.1 eV were 0.4 eV from measured ones on average, and anion vacancies' 0.6 eV; formation energies were 0.5 eV off for Schottky and Frenkel pairs, nearly all in halides, and a like calculation of neutral oxygen vacancies was 0.8 eV off."}}, "run_times": {"this_property": ["Our DFT code, r²SCAN single point, 2 runs (68 atoms): 10 s (12 k-points) and 37 s (54 k-points) on 16 vCPUs (Intel Xeon).", "Our DFT code, r²SCAN single point with band energies, 3 runs (68 atoms): from 8 s (12 k-points, bands at 6 k-points) to 52 s (12 k-points, bands at 65 k-points) on 16 vCPUs, summing to 70 s.", "Our DFT code, HSE06 single point (68 atoms, 6 k-points): 2.9 min on 32 vCPUs (Intel Xeon).", "Our DFT code, r²SCAN DFPT Γ-point phonons, permittivity and Born charges with their ground state (68 atoms, 12 k-points, further k-points of its own for the field's response): 4.0 min on 16 vCPUs (Intel Xeon).", "pydefect, finite-size charge corrections, 14 runs: 2 to 3 s each on 4 vCPUs, summing to 39 s.", "Its runs, timed or not, include those on the perfect crystal, and any on an element, but not those behind its hull of competing phases."]}}